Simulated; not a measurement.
{"formula": "MnGa2MoO6", "space_group": "C2/c", "property": "lattice thermal conductivity", "of": {"temperature_K": 600}, "method": {"name": "the phonons' Boltzmann equation with three-phonon, four-phonon and isotope scattering but none by spins, and wave-like tunnelling between branches, on forces from r²SCAN+U", "program": "The DFT code, phono3py 4.13 and FourPhonon 1.3, with our own scripts for the force constants", "known_error": "In our test of r²SCAN near 300 K on 44 crystals that are bonded in three dimensions, it lay typically 13% above single crystals' measured values and 50% above polycrystals', and one in ten was off by a factor of 2. None of those was a metal or a magnet, or held hydrogen."}, "notes": ["The crystal is taken as perfectly ordered, and any mixing of its elements on one kind of site, as in a solid solution, would usually lower the conductivity, and greatly if their masses differ widely.", "The conductivity is a mean over directions, for the perfect lattice as it is at 0 K, whether or not that survives to this temperature.", "The force constants were fitted to the forces in 70 randomly displaced supercells, with Born charges found by perturbation theory with PBEsol+U, on the crystal as relaxed in that, with a U of 3.9 eV on Mn and 4.38 eV on Mo.", "The forces are those of the antiferromagnetic state that was calculated, at 0 K. Heat that the spins carry is left out, and so is their scattering of phonons. That scattering would lower the lattice's part, above all where the spins are disordered. In our test at 300 K, MnF₂, MnO and MnTe, and NiO and Fe₂O₃ with a U, came out at 0.7 to 1.4 times their measured conductivities, but Cr₂O₃ at 3.4 times.", "The strongest bonds set the cubic forces' share, which says little of a loosely held atom.", "The carriers' medians are weighted by the heat that each mode carries, and that of the free path needn't be the product of the other two. These medians follow whichever modes still carry the heat, so more scattering can raise them.", "Branches are counted from the lowest at each wavevector.", "The phonons' mesh has 350 wavevectors, and a listed mode's share of the heat is that of all its equivalent wavevectors together. The modes nearest Γ also stand for the longer waves that the mesh misses, so their shares, and those of the lowest frequencies, depend on the mesh.", "Tunnelling between branches is in the conductivity, and is left out of the shares of the heat and of the medians.", "The heat capacity and the diffusivity too are the vibrations' alone.", "Wavevectors q are in the reciprocal axes of the conventional cell.", "The remaining notes are on the crystal's structure and ground state.", "The gap in r²SCAN+U may be too narrow, but a U on Mo or W can also open a gap in a crystal that is really a metal.", "r²SCAN+U can choose the wrong magnetic order, or give one to a crystal that really has none."], "caution": "The crystal's structure or ground state is in some doubt; see the notes after the results.", "values": {"conductivity_W_per_m_K": 5.1, "conductivity_by_axis_W_per_m_K": {"a": 4.5, "b": 4.7, "c": 6.3}, "isotopically_pure_conductivity_W_per_m_K": 5.2, "conductivity_in_100_nm_grains_W_per_m_K": 3.6, "conductivity_by_axis_within_one_100_nm_grain_W_per_m_K": {"a": 3.2, "b": 3.2, "c": 4.6}, "frequency_below_which_heat_is_carried_in_100_nm_grains_cm-1": {"50%": 76, "90%": 210}, "percent_of_heat_by_the_lowest_three_branches_in_100_nm_grains": 70, "lattice_thermal_diffusivity_mm2_per_s": 1.6, "isochoric_heat_capacity_MJ_per_m3_K": 3.26, "heat_carriers": {"median_free_path_nm": 36, "median_speed_km_per_s": 3.2, "median_lifetime_ps": 9.3, "percent_of_heat_capacity_that_carries_half_the_heat": 0.47}, "frequency_below_which_heat_is_carried_cm-1": {"50%": 64, "90%": 171}, "percent_of_heat_by_frequency_cm-1": {"0 to 25": 5, "25 to 50": 32, "50 to 75": 25, "75 to 100": 17, "100 to 125": 4, "125 to 150": 5, "150 to 175": 3, "175 to 200": 2, "200 to 225": 1, "225 to 250": 1, "over 250": 5}, "percent_of_heat_by_branch": {"1": 25, "2": 34, "3": 21, "4": 2, "5": 1, "6": 1, "7 to 60": 16}, "modes_that_carry_the_most_heat": [{"branch": 2, "at": "q = (0, 1/5, 0)", "equivalent_wavevectors": 2, "frequency_cm-1": 27, "speed_km_per_s": 3.7, "lifetime_ps": 74, "percent_of_heat": 3.8}, {"branch": 3, "at": "q = (1/5, 0, 0)", "equivalent_wavevectors": 2, "frequency_cm-1": 46, "speed_km_per_s": 6.4, "lifetime_ps": 22, "percent_of_heat": 3.2}, {"branch": 2, "at": "q = (0, 0, 1/7)", "equivalent_wavevectors": 2, "frequency_cm-1": 33, "speed_km_per_s": 3.6, "lifetime_ps": 49, "percent_of_heat": 3.1}, {"branch": 3, "at": "q = (0, 0, 1/7)", "equivalent_wavevectors": 2, "frequency_cm-1": 65, "speed_km_per_s": 7.0, "lifetime_ps": 11, "percent_of_heat": 2.7}, {"branch": 2, "at": "q = (1/5, 1/5, 0)", "equivalent_wavevectors": 4, "frequency_cm-1": 34, "speed_km_per_s": 3.4, "lifetime_ps": 34, "percent_of_heat": 2.6}, {"branch": 3, "at": "q = (0, 1/5, 1/7)", "equivalent_wavevectors": 4, "frequency_cm-1": 80, "speed_km_per_s": 6.4, "lifetime_ps": 7.8, "percent_of_heat": 2.4}, {"branch": 1, "at": "q = (0, 0, 1/7)", "equivalent_wavevectors": 2, "frequency_cm-1": 30, "speed_km_per_s": 3.3, "lifetime_ps": 40, "percent_of_heat": 2.1}, {"branch": 2, "at": "q = (1/5, 0, 0)", "equivalent_wavevectors": 2, "frequency_cm-1": 23, "speed_km_per_s": 3.1, "lifetime_ps": 62, "percent_of_heat": 2.1}], "heat_capacity_weighted_anharmonic_linewidth_percent_of_frequency": 3.4, "cubic_forces_at_classical_thermal_displacements_percent_of_harmonic": 23, "four_phonon_percent_of_heat_carrying_phonons_scattering": 8, "tunnelling_percent_of_conductivity": 12}, "structure": {"cell": {"a": 9.718, "b": 9.221, "c": 5.307, "beta": 99.38}, "sites": [["Mn", "4e", 0, 0.086, 0.25], ["Ga", "8f", 0.1902, 0.407, 0.3017], ["Mo", "4e", 0, 0.7288, 0.25], ["O", "8f", 0.1081, 0.2613, 0.0984], ["O", "8f", 0.118, 0.1021, 0.6354], ["O", "8f", 0.1359, 0.4219, 0.623]], "relaxed_in": "r²SCAN+U (U = 1.7 eV on Mn and 2.7 eV on Mo)", "starting_structure": "a calculated one from the Alexandria database"}, "ground_state": {"method": "r²SCAN+U", "program": "dft", "energy_above_hull_meV_per_atom": 56, "magnetic_order": "antiferromagnetic"}, "notes_on_the_results": {"notes": ["The conductivity would be 8% higher without four-phonon scattering, and unchanged in the relaxation-time approximation.", "Our own correction for the longest sound waves, which phono3py's mesh samples poorly, gives 16% of the conductivity.", "The grains' walls are taken to scatter every phonon. The conductivity in grains includes 0.64 W/(m K) of tunnelling, which was calculated again with the walls' scattering added to the modes' widths. The values by axis within one grain include tunnelling.", "Tunnelling isn't calculated again for the mean values without four-phonon scattering and with one isotope of each element, but is held at 0.63 W/(m K).", "By the fitted force constants, the lowest optical mode at Γ is 94 cm⁻¹, with 44% of its kinetic energy on Ga, 27% on Mn, 16% on Mo and 12% on O; and the lowest mode of the waves that double the cell, at q = (1/2, 1/2, 0), is 69 cm⁻¹, with 38% of its kinetic energy on Ga, 23% on Mn, 20% on Mo and 18% on O. A mode can be low because its atoms are heavy, so these shares needn't show which atom is held most loosely.", "A separate calculation of its harmonic spectrum, by frozen waves, found no imaginary mode at its own wavevectors.", "The remaining notes are on the crystal's structure and ground state.", "In rougher runs, whose k-points may differ, another magnetic order lies only 1.7 meV per Mn or Mo atom above the one that is given, and has a gap in r²SCAN+U that is about 0.4 eV narrower."]}, "run_times": {"this_property": ["Drawing of randomly displaced supercells: 3 s on 4 vCPUs (AMD EPYC).", "r²SCAN+U single point, 74 runs (spin-polarised): from 25 s (60 atoms, 2×2×2 k-mesh) to 3.8 min (100 atoms, 2×2×2 k-mesh) on 16 vCPUs, summing to 85 min.", "PBEsol+U single point, 4 runs (20 atoms, spin-polarised): from 21 s (24 k-points, light settings) to 32 s (48 k-points) on 4 vCPUs (Intel Xeon), summing to 1.7 min.", "PBEsol+U single point (20 atoms, 180 k-points, spin-polarised): 20 s on 16 vCPUs (AMD EPYC).", "PBEsol+U search for the lowest filling of the orbitals, 2 runs (20 atoms, 12 k-points, spin-polarised, light settings): 14 to 55 s each on 4 vCPUs.", "PBEsol+U relaxation (20 atoms, 48 k-points, spin-polarised, 5 steps): 15 s on 16 vCPUs (AMD EPYC).", "PBEsol+U single point with band energies, 2 runs (20 atoms, 180 k-points, spin-polarised): 20 s (bands at 31 k-points) and 36 s (bands at 97 k-points) on 16 vCPUs (AMD EPYC).", "PBEsol+U DFPT permittivity and Born charges with their ground state (20 atoms, 64 k-points, further k-points of its own for the field's response, spin-polarised): 85 s on 16 vCPUs (AMD EPYC).", "phono3py and FourPhonon, phonon Boltzmann transport with three-phonon scattering and randomly sampled four-phonon processes, after a fit of force constants to given forces (20 atoms, 350 three-phonon q-points): 7.0 min on 16 vCPUs (AMD EPYC).", "Together these used 25 vCPU-hours."]}}